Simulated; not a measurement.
{"material": "amorphous Ge₂₂Sb₂₂Se₅₆", "family": "selector and phase-change alloys", "design": {"base": "Se", "second": "Sb", "second_percent": 22, "third": "Ge", "third_percent": 22, "fourth": null, "fourth_percent": 0}, "nominal_atomic_percent": {"Ge": 22.0, "Sb": 22.0, "Se": 56.0}, "method": "One cell of this glass, which learned potentials quenched from the melt and DFT then relaxed. One cell's values scatter about the glass's. The melts were cooled under a load, which was chosen to bring six trial glasses near their measured densities. So fast a quench leaves more disorder than a real glass has, and the composition may really crystallise or unmix. VASP then calculated the cells in r²SCAN+rVV10 at one k-point, without spin. A learned potential proposes how the ions follow a strain or a field, and directions in which it slides are pinned. That can leave one cell's modulus a fifth too high. The moduli are Voigt's averages, an upper bound. Neighbours are counted within 0.4 Å of the sum of their covalent radii but not across four-membered rings, and their means are over the atoms. The mean bond length averages each kind of bond's median. The formation energy is from the elements' crystals and molecules, with no correction. The electrons' responses are plain r²SCAN's. The spectrum is of independent electrons on a finer mesh, with the empty bands raised by HSE06's shift. Tauc's line is fitted where α is 100,000 to 400,000 per cm. The index is at 1550 nm, from that spectrum alone. The index leaves out the defects' absorption, below the Tauc gap or under 0.25 eV in r²SCAN. A nearly gapless cell's index can be a fifth from the others'.", "check_against_measurements": {"summary": "Against measurements on chalcogenide films and glasses, this method's mean error, and its root-mean-square error in a change, were: density 3% low and 4% (32 cases, and 1 with no value); Young's modulus 14% low and 20% (32 cases); index 7% high and 11% (18 cases); dielectric constant κ 4% high and 24% (8 cases, and 2 with no value); Tauc gap 22% low and 29% (27 cases). Over amorphous materials of all sorts, they were 1% high and 2% for 50 bond lengths, and 1% high and 13% for 53 coordination numbers. Between like materials the Tauc gap did no better than predicting no change. There were too few cases to judge dielectric constant κ. No formation energy or thermal conductivity was compared.", "properties": {"density": {"bar": "met", "least_change_taken_as_resolved": "10%"}, "Young's modulus": {"bar": "missed, with an error in a change of 20%, against a bar of 13% and 44% for predicting no change", "least_change_taken_as_resolved": "22%"}, "refractive index": {"bar": "missed, with an error in a change of 11%, against a bar of 3.5% and 22% for predicting no change", "least_change_taken_as_resolved": "13%"}, "mean bond length": {"bar": "missed, with an error in a change of 2.7% among films, against a bar of 2% and 22% for predicting no change", "least_change_taken_as_resolved": "4%"}, "mean coordination number": {"bar": "missed, with an error in a change of 13% (15% among films), against a bar of 10% and 69% for predicting no change", "least_change_taken_as_resolved": "17%"}}, "failed": {"Tauc gap, between like materials": "an error in a change of 29%, against a bar of 9% and 24% for predicting no change"}}, "atoms_in_the_cell": {"Ge": 22, "Sb": 22, "Se": 56}, "density_g_per_cm3": 4.79, "youngs_modulus_gpa": 21.306, "mean_coordination": 2.7, "mean_bond_length_angstrom": 2.53, "formation_energy_ev_per_atom": -0.157, "static_dielectric_constant": 16.087, "refractive_index": 3.117, "tauc_gap_ev": 1.182, "bulk_modulus_gpa": 16.369, "shear_modulus_gpa": 8.303, "electronic_dielectric_constant": 8.974, "hse06_gap_between_levels_at_gamma_ev": 1.313, "failures": [], "structure_from_the_learned_potential": {"cubic_cell_side_angstrom": 14.323, "positions_angstrom": {"Ge": [[3.078, 4.55, 12.793], [0.325, 12.716, 9.437], [10.189, 2.905, 14.008], [8.266, 13.431, 2.679], [8.839, 10.453, 8.764], [3.92, 10.031, 12.146], [0.201, 6.339, 6.663], [10.611, 6.436, 0.909], [13.866, 9.857, 5.017], [9.591, 1.27, 12.226], [6.11, 5.014, 6.236], [11.976, 5.436, 9.435], [10.823, 13.469, 9.038], [3.359, 1.325, 11.755], [7.158, 11.916, 11.509], [3.653, 2.695, 9.664], [8.821, 1.531, 2.886], [12.969, 1.989, 9.263], [9.626, 12.187, 13.892], [5.169, 2.472, 7.71], [11.337, 13.963, 11.397], [4.13, 7.118, 0.652]], "Sb": [[1.461, 7.421, 0.275], [13.563, 6.625, 2.903], [6.189, 10.346, 0.741], [10.773, 7.842, 11.323], [5.126, 7.855, 3.003], [8.886, 6.813, 5.444], [5.408, 10.794, 7.913], [2.402, 4.478, 3.053], [13.157, 11.536, 2.19], [1.197, 12.7, 13.445], [9.648, 8.625, 3.343], [1.402, 0.966, 1.998], [4.234, 8.321, 6.949], [1.699, 13.293, 5.66], [5.297, 13.701, 4.411], [12.893, 9.925, 8.479], [6.668, 3.288, 12.442], [3.0, 10.479, 9.547], [12.572, 2.546, 2.838], [8.035, 0.904, 6.309], [7.452, 9.24, 5.139], [0.58, 2.386, 7.413]], "Se": [[8.22, 14.062, 13.494], [14.041, 10.586, 10.67], [2.814, 13.36, 1.006], [12.006, 11.271, 4.481], [7.935, 12.773, 4.984], [13.74, 14.012, 3.105], [1.856, 6.485, 12.208], [12.291, 8.056, 0.796], [4.119, 3.733, 5.976], [12.767, 7.763, 5.439], [0.319, 4.639, 4.709], [5.257, 1.261, 13.199], [13.588, 0.344, 11.008], [1.816, 10.162, 13.355], [6.054, 6.713, 7.858], [2.885, 6.866, 3.969], [0.885, 10.383, 6.897], [12.62, 4.759, 7.261], [5.37, 8.253, 13.197], [1.762, 4.0, 9.092], [2.891, 7.944, 9.145], [8.562, 12.851, 8.641], [12.55, 12.52, 7.701], [6.913, 9.622, 9.906], [6.082, 13.124, 1.808], [2.636, 13.408, 11.336], [2.78, 0.991, 4.214], [9.833, 11.818, 1.899], [10.634, 1.816, 4.41], [4.02, 10.071, 2.144], [8.527, 10.36, 12.906], [1.672, 2.615, 12.829], [13.15, 7.313, 10.347], [8.467, 7.32, 1.381], [10.621, 5.145, 13.241], [4.516, 4.72, 0.36], [10.701, 10.317, 10.239], [2.291, 0.378, 7.848], [11.387, 5.118, 2.867], [9.612, 9.72, 6.677], [8.145, 2.182, 10.579], [0.706, 4.925, 1.071], [9.747, 6.306, 9.508], [11.993, 1.627, 0.52], [12.446, 3.642, 10.915], [5.692, 0.187, 7.31], [4.746, 4.508, 10.909], [3.774, 11.723, 5.427], [11.838, 12.419, 13.123], [8.444, 3.251, 1.292], [7.375, 3.519, 7.672], [10.861, 1.387, 8.237], [0.825, 10.051, 3.026], [7.083, 5.397, 4.14], [5.125, 11.872, 13.168], [6.893, 1.997, 4.208]]}}, "structure_relaxed_by_dft": {"cubic_cell_side_angstrom": 14.448, "positions_angstrom": {"Ge": [[3.138, 4.315, 12.969], [1.108, 12.78, 9.583], [10.371, 2.892, 14.039], [8.426, 13.463, 2.673], [8.962, 10.674, 8.841], [3.463, 9.692, 12.355], [14.375, 6.248, 7.06], [10.426, 6.418, 1.041], [13.934, 10.247, 4.732], [9.691, 1.199, 12.327], [6.192, 5.043, 6.518], [11.905, 5.597, 9.558], [10.981, 13.643, 9.099], [3.469, 1.096, 11.546], [6.974, 11.842, 11.584], [3.458, 2.744, 9.647], [9.137, 1.361, 2.866], [13.047, 2.118, 9.5], [9.688, 12.22, 13.939], [5.357, 2.444, 8.017], [11.507, 14.115, 11.453], [4.343, 6.729, 0.825]], "Sb": [[1.706, 7.288, 0.399], [13.326, 6.982, 2.979], [6.302, 9.92, 0.548], [11.112, 8.182, 11.467], [5.051, 7.696, 3.24], [8.789, 7.168, 5.844], [5.435, 10.937, 7.966], [2.091, 4.633, 3.534], [13.374, 11.124, 1.599], [0.724, 12.773, 14.382], [9.582, 8.719, 3.541], [2.416, 1.066, 1.766], [4.226, 8.455, 7.012], [1.743, 13.593, 5.524], [5.536, 13.806, 4.507], [13.143, 10.274, 8.348], [6.609, 3.042, 12.753], [3.109, 10.765, 9.734], [12.975, 2.68, 2.601], [8.314, 0.878, 6.38], [7.37, 9.583, 5.277], [0.198, 2.558, 7.344]], "Se": [[8.309, 14.1, 13.58], [14.337, 10.749, 10.589], [2.824, 13.002, 1.429], [12.737, 12.134, 3.956], [8.556, 12.973, 5.045], [0.054, 0.492, 2.707], [1.903, 6.276, 12.47], [11.964, 8.178, 0.826], [4.405, 3.591, 6.082], [12.537, 8.365, 5.171], [14.303, 4.88, 4.848], [5.222, 0.935, 13.223], [13.704, 0.505, 11.175], [1.32, 10.385, 13.536], [5.792, 6.724, 8.146], [2.696, 7.047, 4.227], [0.835, 10.772, 6.605], [12.134, 4.97, 7.315], [5.775, 7.685, 13.621], [1.325, 4.613, 8.364], [2.513, 8.326, 8.947], [8.651, 13.058, 8.888], [12.578, 12.756, 7.619], [7.034, 9.695, 9.86], [6.199, 13.16, 1.941], [2.61, 13.336, 11.6], [3.384, 1.009, 4.236], [9.912, 11.806, 1.815], [11.191, 1.357, 4.065], [4.118, 9.82, 2.029], [8.593, 10.392, 12.883], [1.751, 2.434, 12.755], [13.306, 7.406, 10.299], [8.305, 7.387, 1.652], [10.268, 5.214, 13.413], [4.474, 4.327, 0.517], [10.89, 10.536, 10.203], [2.14, 0.725, 7.739], [11.259, 5.289, 2.977], [9.623, 10.063, 6.674], [8.176, 2.168, 10.793], [0.784, 4.929, 1.279], [9.754, 6.598, 9.93], [12.39, 1.876, 0.208], [12.484, 3.841, 11.052], [5.961, 0.202, 7.393], [4.824, 4.29, 11.154], [3.762, 11.969, 5.476], [11.892, 12.429, 13.091], [8.706, 3.061, 1.292], [7.502, 3.628, 7.957], [10.955, 1.49, 8.454], [0.819, 9.797, 2.818], [7.241, 5.521, 4.479], [5.031, 11.46, 13.255], [7.281, 2.012, 4.27]]}}, "run_times": ["melt and quench on a learned NEP in LAMMPS, and an anneal on PET-MAD-S 1.6, 6 runs (100 atoms): 893 to 1,060 s each on 4 vCPUs (AMD EPYC).", "r²SCAN+rVV10 relaxation in VASP, 6 runs (100 atoms): 903 to 1,868 s each on 16 vCPUs (AMD EPYC, Intel Xeon).", "r²SCAN response to a field in VASP, 3 runs (100 atoms): 1,126 to 2,751 s each on 16 vCPUs (AMD EPYC, Intel Xeon).", "r²SCAN+rVV10 force constants in VASP, 3 runs (100 atoms): 481 to 722 s each on 16 vCPUs (AMD EPYC, Intel Xeon).", "r²SCAN+rVV10 elastic constants in VASP, 6 runs (100 atoms): 757 to 1,935 s each on 16 vCPUs (AMD EPYC, Intel Xeon).", "HSE06 levels in VASP, 4 runs (100 atoms): 138 to 238 s each on 16 vCPUs (AMD EPYC, Intel Xeon).", "r²SCAN optical spectrum in VASP, 4 runs (100 atoms): 367 to 634 s each on 16 vCPUs (AMD EPYC).", "r²SCAN response to a field in VASP, with no result: 4,478 s on 16 vCPUs (AMD EPYC)."]}